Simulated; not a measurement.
{"formula": "U2PtC2", "space_group": "I4/mmm", "property": "plasma frequency and Fermi velocity", "method": {"name": "r²SCAN", "program": "The DFT code and BoltzTraP2 26.3.1", "known_error": "In our tests on 28 metals, its plasma frequencies missed the measured ones by 13% in the median and were mostly too high, most of all in the magnets Fe and FeSn, at 1.7 and 2.6 times the measured."}, "notes": ["BoltzTraP2 interpolated the bands from 244 irreducible k-points. The sums over the Fermi surface are at 300 K, without spin–orbit coupling. The plasma frequency is Drude's, unscreened. All electrons are taken to have one mean free path λ, which isn't calculated. Correlations that make electrons heavier are left out.", "In reality an actinide's 5f bands are much changed by spin–orbit coupling and by correlation, which are left out, so these figures are only a rough guide wherever those bands reach the Fermi level.", "These are the figures of the magnetic order that is given, and can change much with that order.", "The remaining notes are on the crystal's structure and ground state.", "A partly filled 5f shell has several states in r²SCAN, and a calculation can end in one that is up to 0.1 eV per atom above the lowest, with another gap and another ranking of the magnetic orders. In our tests, r²SCAN's volumes for metals with moments on uranium ran from 4% too small to 7% too large. In our tests against measurement, r²SCAN bound uranium's carbides too weakly, by 0.05 to 0.3 eV per atom, and most where they have least carbon.", "DFT can miss strong correlation in the 5f bands of uranium, so the real states at the Fermi level may be quite different.", "r²SCAN can give a metal moments that are too large, or that the real one lacks, and can choose the wrong order."], "caution": "The crystal's structure or ground state is in some doubt; see the notes after the results.", "structure": {"cell": {"a": 3.55, "c": 12.592}, "sites": [["U", "4e", 0, 0, 0.3508], ["Pt", "2a", 0, 0, 0], ["C", "4e", 0, 0, 0.1674]], "relaxed_in": "r²SCAN", "starting_structure": "a calculated one from the Materials Project"}, "values": {"plasma_frequency_eV": 3.12, "rms_fermi_velocity_1e5_m_per_s": 3.07, "resistivity_times_mean_free_path_1e-16_ohm_m2": 18.3, "lowest_plasma_frequency_eV": 1.58, "highest_plasma_frequency_eV": 3.65, "resistivity_times_mean_free_path_along_best_axis_1e-16_ohm_m2": 13.9, "resistivity_times_mean_free_path_along_worst_axis_1e-16_ohm_m2": 50.9, "spin_polarisation_of_current_percent": -39}, "ground_state": {"method": "r²SCAN", "program": "dft", "energy_above_hull_meV_per_atom": 0, "magnetic_order": "ferromagnetic"}, "notes_on_the_results": {"notes": ["The plasma frequency is 3.65 eV in the ab plane and 1.58 along c, with a root mean square of 3.12.", "The resistivity times λ is 13.9 × 10⁻¹⁶ Ω m² in the ab plane and 50.9 along c, with a harmonic mean of 18.3.", "The mean plasma frequency is 1.73 eV for the majority spin and 2.60 eV for the minority spin, which add in squares. In these sums the two spins have 0.42 and 0.20 states per eV and atom, with root-mean-square velocities of 2.06 and 4.50 × 10⁵ m/s. With one relaxation time, the current's spin polarisation is 39%, in favour of the minority spin.", "The remaining notes are on the crystal's structure and ground state.", "The ground state's moments on uranium are the spins alone, without the orbital moments that spin–orbit coupling brings. The real moments on uranium, and their order, may be quite different, and in many such metals they vanish.", "Spin–orbit coupling takes the ground state's density of states at the Fermi level from 0.63 to 0.87 per eV per atom. So large a change may come from a sharp peak, and is then unreliable."]}, "run_times": {"this_property": ["r²SCAN single point with band energies (5 atoms, 1,152 k-points, bands at 100 k-points, spin-polarised): 60 s on 4 vCPUs (AMD EPYC).", "r²SCAN single point with band energies, 2 runs (5 atoms, 1,152 k-points, spin-polarised): 25 s (bands at 244 k-points) and 25 s (bands at 320 k-points) on 16 vCPUs (AMD EPYC).", "BoltzTraP2, band interpolation and Boltzmann transport, 2 runs (5 atoms, 9 bands): 10 s (244 irreducible k-points) and 11 s (100 irreducible k-points) on 4 vCPUs (AMD EPYC).", "Together these used 19 vCPU-minutes."]}}